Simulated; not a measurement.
{"reaction": "[Pd(C₃H₂O₄)(H₂O)₂] ⇌ [Pd(C₃H₂O₄)(OH)(H₂O)]⁻ + H⁺", "what": "Loss of a proton from Pd(II) with 1 × malonate, at a net charge of 0", "ligand": {"name": "malonate", "as_a_neutral_molecule": "C₃H₄O₄", "SMILES_without_its_movable_protons,_and_with_its_donors_numbered": "[O-:1]C(=[O:2])CC([O-:3])=[O:4]"}, "about": "An equilibrium in water at 25 °C and infinite dilution, of the sort that decides what wet etches, cleans and polishes dissolve and keep in solution. A complex here has one central atom, and is given in its lowest form found, with whatever number of bound waters that has. Ions and ligands are crossed to fill series, so many of these species would really precipitate, polymerise or react further, or form too slowly to be seen, and none of that is considered.", "series": ["Loss of a proton from M(II) with 1 × malonate, at a net charge of 0", "Loss of a proton from Pd(II) with 1 × L, at a net charge of 0", "Loss of a proton from Pd(II) with n × malonate, at a net charge of +2 − 2n", "Loss of a proton from Pd(II) with 1 × malonate, at a net charge of q"], "method": {"solvent": "There are two models of the water, both inside a continuum. The fuller one gives each solute 12 explicit outer waters, beyond any that are bound to its centre. The other has no outer waters. The continuum has no hydrogen bonds, and hydrates small or highly charged ions too weakly, so without outer waters a reaction that neutralises charge is often too favourable by many powers of ten.", "structures": "The learned potential OrbMol-v2, with a cheap continuum and corrections from DFT, searched the number of bound waters, the donors, the protons' places, the shape and the conformation. The lowest forms were then relaxed in B3LYP-D4 by PySCF, in C-PCM water with SMD's radii, with def2-SVP on H to F, def2-TZVP on heavier atoms (less the main groups' f functions), and diffuse functions on N, chalcogens and halogens. They were ranked by their free energy in ωB97M-V, the main method, less 8 kJ/mol for each bound water, which is our estimate of its gain from outer waters. The lowest was given outer waters, as were any close second and any likely form with one or two more bound waters, which may last only among outer ones. The lowest of those was then taken, by that method and the potential's vibrations, or by DFT's own where those were in doubt. It's used in every method. The model with no outer waters uses the form from which that cluster was begun, which needn't be its own lowest. Except under its clusters, a species is described below as it is with no outer waters.", "outer_waters": "The learned potential searched about 250 arrangements of the outer waters on that form, and B3LYP-D4 relaxed the whole of the likeliest cluster in which the solute keeps its protons and ligands. Its vibrations are from one-sided differences of DFT's forces, less the potential's estimate of their anharmonic error. A solute X has the chemical potential of X(H₂O)₁₂, less that of (H₂O)₁₂ at a twelfth of the liquid's concentration. One minimum so stands for the liquid's many arrangements. Bound waters may come off as it relaxes, which leaves more than 12 outer ones, and those further ones are subtracted at water's own chemical potential. The solute's conformation isn't searched again among the waters, so it may keep an inner hydrogen bond that they would really open. A free ligand, or an ion with only water's ligands, usually has the mean of two or three independent searches. Any CCSD(T) value with outer waters is ωB97M-V's, plus what CCSD(T) changes in the reaction without them, in which each proton is for this counted as H₃O⁺ less H₂O. There is none if a species has another form among the waters.", "free_energies": "All methods share the terms for nuclear motion: a rigid rotor with B3LYP-D4's unscaled harmonic vibrations, from differences of its forces, with Grimme's free-rotor entropy for modes under about 100 cm⁻¹. Small imaginary wavenumbers, which waters' nearly free turns often give, count as real. The terms include the spin's multiplicity and the symmetry number, which for a complex and its clusters is that of its donors on the nearest ideal polyhedron, halved if it's chiral and its ligand isn't. A linear complex has the whole molecule's, if that is larger. Other forms, conformers and orbital degeneracy aren't counted. Solutes are at 1 mol/L, and water is the pure liquid.", "stand_ins": "So it searched again, with a closed-shell element standing in for the centre, for the forms and outer waters of [Pd(C₃H₂O₄)(OH)(H₂O)]⁻. DFT relaxed both results with the real element, and the second was taken if it was clearly lower or a new form.", "energies": "Final energies are single points by PySCF, in the def2-TZVPD basis with density fitting, in SMD's continuum of water at 25 °C, with SMD18's radii for Br and I and at least 2 Å for each metal. Elements past Kr have def2's scalar-relativistic core potentials, and there is no other relativity, no spin–orbit coupling and no counterpoise correction. The second continuum is C-PCM, with 1.2 times the van der Waals radii (1.32 Å for H, and at least 2.4 Å for metals) and no surface tensions. The values in a vacuum are on the same structures. There most ions with two or more negative charges don't bind their last electrons, which only the basis holds in. CCSD(T) is a composite estimate of its basis limit in a vacuum, with ωB97M-V's solvation energy added: Hartree–Fock in quadruple zeta, MP2's correlation extrapolated from triple and quadruple zeta (both by PySCF), and Psi4's DLPNO-CCSD(T) less its local MP2 in triple zeta, with its normal cut-offs, but for a tight one on pairs and looser ones on triples. The bases are jun-cc-pV(n+d)Z for H, B to F and Al to Cl, cc-pwCVnZ for the d block, and aug-cc-pwCVnZ less its highest diffuse shell for the heavier p block, with core potentials from Cu on. The d block's outer cores and the heavier p block's d shells are correlated, and other cores are frozen. On 14 small reactions of ours, the local approximation was 0.014 eV (0.6% of their mean size) from canonical CCSD(T) on average, and at most 0.04 eV (3%), and bound every complex a little too weakly.", "water": "With outer waters, a water molecule's chemical potential is the step from (H₂O)₁₂ to (H₂O)₁₃, by the means of about 16 searches of each. Without them, it's that of one molecule in the continuum, at 55.34 mol/L.", "protons": "With outer waters, the proton's chemical potential is calculated, as the step from (H₂O)₁₂ to H⁺(H₂O)₁₂. Without them it isn't calculated: its hydration free energy is −1112.5 kJ/mol, which Tissandier and colleagues derived from measurements (as given by Kelly, Cramer and Truhlar, J. Phys. Chem. B 111, 408).", "properties": "Charges, spins and Wiberg's bond orders are of ωB97M-V's orbitals in SMD, in intrinsic atomic orbitals that are built on the free atoms' Hartree–Fock orbitals. The frontier levels are that calculation's too, where the lowest empty one is often a diffuse state, and the dipole is about the centre of mass.", "tests": "Of 464 species that were searched again with twice the starts, 13 came out over 14 kJ/mol lower with outer waters, which is 2.5 powers of ten in a constant, and 13 as much higher. The largest fall was 25 kJ/mol. Of 925 searches of outer waters on ions that had several, 1 ended over 25 kJ/mol above their middle one, or the lower of two. Such a stray is left out, but wouldn't be noticed in a complex with a ligand, which nearly always has only one. In 189 reactions with no outer waters, ωB97M-V/def2-QZVPPD was 2.9 kJ/mol from the main method on average (4.2% of their free energies' mean size). In 189 reactions with no outer waters, ωB97M-V by Psi4 was 0.9 kJ/mol from the main method on average (1.3% of their free energies' mean size).", "runs": "The runs below include those on rival forms, whose warnings needn't apply to the forms that are used."}, "results": [{"model": "with 12 outer waters", "equation": "[Pd(C₃H₂O₄)(H₂O)₂] ⇌ [Pd(C₃H₂O₄)(OH)(H₂O)]⁻ + H⁺", "known_error": "Against 183 pKa values of complexes and oxoacids that were measured, or follow from measured constants, ωB97M-V's values with 12 outer waters were 1.6 powers of ten off on average (26% of their mean size), with a mean error of −0.3. The other methods' average misses were: PBE0-D3(BJ) 2.2, r²SCAN-D4 2.6, CCSD(T) 2.1 (on 81). Between like-charged cases that differ only in the ion or the ligand, the 1548 changes were off by 55% of their measured mean size, and 90% of the 1221 of a power of ten or more had the right sign. Within one oxidation state, the 563 changes were off by 80% of their measured mean size, and 85% of the 362 of a power of ten or more had the right sign. The check of ωB97M-V, whose marks were 2 powers of ten, 50% and 85%, was missed. For the 50 with this case's charges, the mean error was −1.0, with a standard deviation of 2.2. For the 4 with this ion, the mean error was +1.4. Too few have this ligand to give an error for those.", "scatter": "Independent searches of one solute's outer waters scatter by about 6 kJ/mol, which here is a standard deviation of about 1.4 in the value.", "pKa": {"ωB97M-V": 5.7, "PBE0-D3(BJ)": 4.8, "r²SCAN-D4": 3.7, "CCSD(T)": 6.5}, "agreement": "The 4 methods agree in sign, and span 2.8, or 49% of ωB97M-V's value. They share the structures and the model of the water, whose errors aren't in that spread."}, {"model": "with no outer waters", "equation": "[Pd(C₃H₂O₄)(H₂O)₂] ⇌ [Pd(C₃H₂O₄)(OH)(H₂O)]⁻ + H⁺", "known_error": "Against 184 pKa values of complexes and oxoacids that were measured, or follow from measured constants, ωB97M-V's values with no outer waters were 3.7 powers of ten off on average (61% of their mean size), with a mean error of −1.6. The other methods' average misses were: PBE0-D3(BJ) 3.7, r²SCAN-D4 3.6, LC-ωPBE-D3(BJ) 3.8, CCSD(T) 4.3 (on 98). Between like-charged cases that differ only in the ion or the ligand, the 1583 changes were off by 91% of their measured mean size, and 87% of the 1256 of a power of ten or more had the right sign. Within one oxidation state, the 564 changes were off by 118% of their measured mean size, and 85% of the 363 of a power of ten or more had the right sign. The check of ωB97M-V, whose marks were 2 powers of ten, 50% and 85%, was missed. For the 51 with this case's charges, the mean error was −1.4, with a standard deviation of 3.9. For the 4 with this ion, the mean error was −1.4. Too few have this ligand to give an error for those.", "pKa": {"ωB97M-V": 4.2, "PBE0-D3(BJ)": 6.7, "r²SCAN-D4": 5.1, "LC-ωPBE-D3(BJ)": 7.0, "CCSD(T)": 6.6}, "agreement": "The 5 methods agree in sign, and span 2.8, or 67% of ωB97M-V's value. They share the structures and the model of the water, whose errors aren't in that spread.", "in_another_continuum": {"ωB97M-V in C-PCM": 3.8}}], "free_energy's_parts_kJ_per_mol": {"ωB97M-V energy in a vacuum": 1295.4, "ωB97M-V SMD solvation": -105.4, "the protons' cited hydration": -1112.5, "B3LYP-D4 nuclear motion, with spin and symmetry": -53.3, "total with no outer waters": 24.1, "ωB97M-V change to the model with outer waters": 8.5, "total with 12 outer waters": 32.6}, "species": [{"species": "[Pd(C₃H₂O₄)(H₂O)₂]", "spin": "singlet", "spins_tried": ["singlet"], "coordination_number": 4, "shape": "square planar", "opposite_each_other": ["H₂O and carboxyl O of C₃H₂O₄", "H₂O and carboxyl O of C₃H₂O₄"], "bonds_to_the_centre": [{"donor": "carboxyl O of C₃H₂O₄", "B3LYP-D4_lengths_Å": [1.984, 1.984], "ωB97M-V_bond_orders": [0.43, 0.43]}, {"donor": "H₂O", "B3LYP-D4_lengths_Å": [2.084, 2.084], "ωB97M-V_bond_orders": [0.26, 0.26]}], "ωB97M-V_charges_e": {"Pd": 1.01, "C₃H₂O₄": -1.37, "H₂O, on average": 0.18}, "most_positive_proton": {"on": "O", "ωB97M-V_charge_e": 0.448, "B3LYP-D4_bond_length_Å": 0.974}, "ωB97M-V_levels_eV": {"highest filled": -10.059, "lowest empty": -0.242}, "ωB97M-V_dipole_D": 19.03, "ωB97M-V_SMD_solvation_energy_kJ_per_mol": -198.2, "CCSD_T1_diagnostic": 0.0211, "B3LYP-D4_zero_point_energy_kJ_per_mol": 277.1, "symmetry_number": 2, "searched": {"relaxations by the learned potential": 440, "constitutions ranked by DFT": 31, "forms that DFT began to relax": 9}, "B3LYP-D4_harmonic_wavenumbers_cm⁻¹": "24i 65 71 94 99 124 155 180 208 256 314 360 399 406 458 470 585 594 605 640 733 754 763 833 949 971 972 1161 1300 1307 1386 1400 1590 1592 1641 1665 3049 3169 3710 3712 3782 3783", "B3LYP-D4_atoms_Å": "Pd 0.000 0.000 0.000; O 0.861 -0.128 -1.783; C 1.540 -1.174 -2.158; O 2.081 -1.214 -3.265; C 1.617 -2.364 -1.210; C 2.044 -2.044 0.217; O 1.415 -1.098 0.852; O 2.941 -2.689 0.765; H 2.286 -3.122 -1.630; H 0.600 -2.792 -1.152; O -1.505 1.164 -0.852; O -0.937 0.165 1.854; H -1.272 1.458 -1.751; H -1.694 1.977 -0.350; H -0.384 -0.187 2.575; H -1.142 1.084 2.105", "its_clusters_with_outer_waters": [{"hydrogen_bonds_given_to_the_outer_waters": 4, "hydrogen_bonds_taken_from_them": 5, "ωB97M-V_charge_on_them_e": 0.07, "B3LYP-D4_bonds_to_the_centre_Å": {"carboxyl O of C₃H₂O₄": [1.985, 1.988], "H₂O": [2.056, 2.06]}, "ωB97M-V_chemical_potential_less_that_with_no_outer_waters_kJ_per_mol": -19.4}], "the_first_cluster's_B3LYP-D4_atoms_Å": "Pd 0.000 0.000 0.000; O 1.433 -0.117 -1.369; C 1.920 -1.207 -1.856; O 2.889 -1.171 -2.631; C 1.261 -2.538 -1.523; C 0.904 -2.777 -0.067; O 0.240 -1.886 0.580; O 1.212 -3.849 0.490; H 1.887 -3.357 -1.892; H 0.307 -2.557 -2.082; O -0.233 1.966 -0.555; O -1.449 0.167 1.454; H 0.653 2.405 -0.773; H -0.695 2.479 0.163; H -1.151 -0.267 2.318; H -1.658 1.125 1.630; O -0.705 -1.045 3.658; H -0.242 -0.444 4.263; H -0.065 -1.777 3.486; O -3.618 -1.088 0.228; H -4.302 -1.285 0.885; H -2.877 -0.696 0.740; O 1.161 -3.036 3.163; H 1.414 -3.721 3.799; H 1.126 -3.473 2.280; O 3.671 1.517 -2.818; H 3.613 1.777 -3.750; H 3.399 0.567 -2.800; O 2.790 -0.830 2.489; H 2.277 -1.607 2.799; H 3.382 -0.617 3.225; O -4.327 1.106 -1.333; H -3.528 1.312 -1.866; H -4.088 0.313 -0.799; O -2.039 2.064 -2.648; H -1.667 1.736 -3.480; H -1.323 1.978 -1.977; O -4.036 3.444 0.108; H -4.233 2.578 -0.328; H -3.695 3.993 -0.636; O 2.080 3.027 -1.152; H 2.620 2.480 -1.779; H 2.012 3.901 -1.567; O -1.808 2.810 1.412; H -2.670 3.098 0.986; H -1.620 3.435 2.128; O -2.960 4.635 -2.187; H -2.573 3.770 -2.460; H -2.199 5.216 -2.039; O 2.638 -5.857 -0.780; H 2.129 -5.145 -0.330; H 2.730 -6.553 -0.112"}, {"species": "[Pd(C₃H₂O₄)(OH)(H₂O)]⁻", "spin": "singlet", "spins_tried": ["singlet"], "coordination_number": 4, "shape": "square planar", "opposite_each_other": ["H₂O and carboxyl O of C₃H₂O₄", "OH and carboxyl O of C₃H₂O₄"], "bonds_to_the_centre": [{"donor": "carboxyl O of C₃H₂O₄", "B3LYP-D4_lengths_Å": [2.006, 2.039], "ωB97M-V_bond_orders": [0.38, 0.31]}, {"donor": "OH", "B3LYP-D4_lengths_Å": [1.984], "ωB97M-V_bond_orders": [0.48]}, {"donor": "H₂O", "B3LYP-D4_lengths_Å": [2.096], "ωB97M-V_bond_orders": [0.25]}], "ωB97M-V_charges_e": {"Pd": 0.97, "C₃H₂O₄": -1.49, "H₂O": 0.16, "OH": -0.64}, "most_positive_proton": {"on": "O", "ωB97M-V_charge_e": 0.443, "B3LYP-D4_bond_length_Å": 0.973}, "ωB97M-V_levels_eV": {"highest filled": -9.215, "lowest empty": 0.455}, "ωB97M-V_dipole_D": 11.0, "ωB97M-V_SMD_solvation_energy_kJ_per_mol": -303.6, "CCSD_T1_diagnostic": 0.0203, "B3LYP-D4_zero_point_energy_kJ_per_mol": 243.1, "symmetry_number": 1, "searched": {"relaxations by the learned potential": 440, "constitutions ranked by DFT": 30, "forms that DFT began to relax": 18}, "B3LYP-D4_harmonic_wavenumbers_cm⁻¹": "20 67 74 97 127 160 171 192 219 245 305 342 388 457 460 518 562 586 646 703 740 834 881 951 969 973 1159 1294 1326 1404 1407 1587 1618 1641 3051 3165 3722 3784 3795", "B3LYP-D4_atoms_Å": "Pd 0.000 0.000 0.000; O 1.927 -3.632 0.062; C 1.088 -2.722 0.144; O 1.350 -1.512 -0.222; C -0.318 -3.028 0.658; C -0.801 -2.141 1.801; O -0.776 -0.855 1.640; O -1.230 -2.650 2.845; H -1.009 -2.867 -0.187; H -0.377 -4.078 0.963; O 0.781 0.934 -1.706; O -1.237 1.542 0.170; H 1.753 0.907 -1.741; H -1.784 1.393 0.956; H 0.542 1.877 -1.739", "its_clusters_with_outer_waters": [{"hydrogen_bonds_given_to_the_outer_waters": 3, "hydrogen_bonds_taken_from_them": 7, "ωB97M-V_charge_on_them_e": -0.27, "B3LYP-D4_bonds_to_the_centre_Å": {"carboxyl O of C₃H₂O₄": [2.006, 2.043], "OH": [1.993], "H₂O": [2.073]}, "ωB97M-V_chemical_potential_less_that_with_no_outer_waters_kJ_per_mol": -18.0}], "the_first_cluster's_B3LYP-D4_atoms_Å": "Pd 0.000 0.000 0.000; O 2.280 -3.385 0.506; C 1.344 -2.591 0.293; O 1.540 -1.322 0.231; C -0.062 -3.128 0.066; C -1.138 -2.512 0.951; O -1.200 -1.223 1.042; O -1.943 -3.237 1.551; H -0.332 -2.886 -0.978; H -0.071 -4.216 0.183; O 1.262 1.287 -1.024; O -1.451 1.355 -0.173; H 1.717 1.841 -0.327; H -2.245 1.074 0.328; H 0.707 1.912 -1.564; O 5.572 -0.617 1.895; H 6.077 0.024 1.372; H 5.390 -1.369 1.274; O 2.310 2.517 1.096; H 3.083 3.097 1.032; H 2.615 1.690 1.567; O -3.701 0.929 1.609; H -3.736 0.039 2.017; H -3.202 1.468 2.260; O -5.404 -2.757 4.793; H -6.250 -2.325 4.602; H -4.760 -2.325 4.181; O -1.169 -0.279 3.753; H -1.406 0.674 3.685; H -1.046 -0.558 2.825; O -0.662 2.705 -2.286; H -0.665 3.655 -2.096; H -1.177 2.285 -1.542; O -1.965 2.348 3.337; H -1.335 2.789 2.706; H -2.165 2.998 4.027; O -3.593 -1.571 3.098; H -2.854 -1.118 3.563; H -3.117 -2.215 2.522; O -0.409 3.313 1.359; H 0.548 3.104 1.375; H -0.796 2.622 0.752; O 4.927 -2.725 0.280; H 5.070 -2.536 -0.660; H 3.958 -2.907 0.358; O 2.940 0.154 2.205; H 3.899 -0.072 2.129; H 2.502 -0.436 1.557; O 1.979 -6.132 0.661; H 2.076 -5.153 0.601; H 2.887 -6.469 0.636"}], "run_times": ["a search by a learned potential (OrbMol-v2, with a cheap continuum), with single points and forces by B3LYP-D4 in C-PCM water in PySCF, 3 runs (18 to 19 atoms): 153 to 340 s each on 16 vCPUs (AMD EPYC, Intel Xeon).", "relaxation of the likeliest forms by B3LYP-D4 in C-PCM water, in PySCF, 4 runs (18 to 19 atoms): 416 to 835 s each on 8 vCPUs (AMD EPYC, Intel Xeon).", "a search by a learned potential (OrbMol-v2, with a cheap continuum), with single points by B3LYP-D4 in C-PCM water in PySCF (3 atoms): 18 s on 8 vCPUs (AMD EPYC).", "relaxation of the likeliest forms by B3LYP-D4 in C-PCM water, in PySCF (3 atoms): 17 s on 4 vCPUs (AMD EPYC).", "vibrations by B3LYP-D4 in C-PCM water, in PySCF (3 atoms): 5 s on 4 vCPUs (AMD EPYC).", "def2-TZVPD single points in PySCF, in four functionals in SMD water, and in ωB97M-V also in C-PCM and a vacuum, 8 runs (3 to 19 atoms): 11 to 1,005 s each on 4 vCPUs (AMD EPYC, Intel Xeon).", "vibrations by B3LYP-D4 in C-PCM water, in PySCF, 2 runs (15 to 16 atoms): 194 to 219 s each on 16 vCPUs (AMD EPYC, Intel Xeon).", "a search of outer waters by a learned potential (OrbMol-v2, with a cheap continuum), 2 runs (51 to 52 atoms): 839 to 1,074 s each on 32 vCPUs (AMD EPYC).", "relaxation with outer waters by B3LYP-D4 in C-PCM water, in PySCF, 3 runs (51 to 52 atoms): 605 to 1,463 s each on 16 vCPUs (AMD EPYC, Intel Xeon).", "vibrations with outer waters by B3LYP-D4 in C-PCM water, in PySCF, 4 runs (51 to 52 atoms): 1,528 to 2,374 s each on 32 vCPUs (AMD EPYC).", "def2-TZVPD single points in PySCF, in three functionals in SMD water (52 atoms): 890 s on 32 vCPUs (AMD EPYC).", "a search by a learned potential (OrbMol-v2, with a cheap continuum and a closed-shell stand-in for the centre), with single points and forces by B3LYP-D4 in C-PCM water in PySCF (18 atoms): 415 s on 16 vCPUs (AMD EPYC).", "a search of outer waters by a learned potential (OrbMol-v2, with a cheap continuum), with a closed-shell stand-in for the centre (51 atoms): 1,009 s on 32 vCPUs (AMD EPYC).", "def2-TZVPD single points in PySCF, in three functionals in SMD water (51 atoms): 2,274 s on 16 vCPUs (AMD EPYC)."]}